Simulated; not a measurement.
{"formula": "ZnO", "space_group": "P6_3mc", "property": "the elastic constants, and the bulk, shear and Young's moduli", "method": {"name": "small strains, starting from the crystal as relaxed in r²SCAN+D4", "program": "our DFT code", "run_in": "r²SCAN+D4", "as_run": ["Our DFT code strained the relaxed crystal, in r²SCAN+D4."], "in_general": "The cell is strained slightly along each independent direction, its atoms are relaxed, and the elastic constants are read from the stresses, in the ground state's own method and magnetic order. The moduli are Hill's means for a dense polycrystal at 0 K. They say how a perfect crystal gives at first, and nothing of when it yields or breaks. Our DFT code, VASP or ABINIT gives the forces and stresses, and our own scripts fit the constants to them. Outside our DFT code they also relax the atoms, and they correct VASP's stress for its cutoff."}, "notes": ["Our DFT code strained the relaxed crystal, in r²SCAN+D4."], "structure": {"cell": {"a": 3.227, "c": 5.193}, "sites": [["Zn", "2b", "1/3", "2/3", 0], ["O", "2b", "1/3", "2/3", 0.38]], "relaxed_in": "r²SCAN+D4", "starting_structure": "a measured one from the Crystallography Open Database"}, "values": {"bulk_modulus_in_GPa": 153, "shear_modulus_in_GPa": 41, "Young's_modulus_in_GPa": 113}, "notes_on_the_results": {"notes": ["Elastic constants in GPa (atoms relaxed under strains of about 1%, x along a and y in the plane of a and b): C₁₁ = 212, C₁₂ = 132, C₁₃ = 117, C₃₃ = 222, C₄₄ = 37.4.", "A polycrystal, by Hill's mean: bulk modulus 153 GPa, shear modulus 41.1 GPa, Young's modulus 113 GPa, Poisson's ratio 0.38.", "A scan of these strained cells with the program dftd4 found no sharp step in D4."]}, "run_times": {"this_calculation": ["Our DFT code, r²SCAN+D4 relaxation in a fixed cell for the elastic constants, 5 runs (4 atoms, 486 k-points): from 6 s (3 steps) to 69 s (4 steps) on 4 vCPUs, summing to 2.3 min.", "dftd4, D4 dispersion coefficients under strain (4 atoms): 1 s on 4 vCPUs (Intel Xeon).", "Together these used 9.3 vCPU-minutes."]}}